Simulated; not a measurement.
{"formula": "Cs2W3O9(TeO3)", "space_group": "P6_3", "property": "the elastic constants, and the bulk, shear and Young's moduli", "method": {"name": "small strains, starting from the crystal as relaxed in LDA", "program": "our DFT code", "run_in": "LDA", "as_run": ["Our DFT code strained the relaxed crystal, in LDA."], "by_quantity": ["bulk modulus: LDA, Hill's mean"], "in_general": "The cell is strained slightly along each independent direction, its atoms are relaxed, and the elastic constants are read from the stresses, in the ground state's own method and magnetic order. The moduli are Hill's means for a dense polycrystal at 0 K. They say how a perfect crystal gives at first, and nothing of when it yields or breaks. Our DFT code, VASP or ABINIT gives the forces and stresses, and our own scripts fit the constants to them. Outside our DFT code they also relax the atoms, and they correct VASP's stress for its cutoff."}, "notes": ["Our DFT code strained the relaxed crystal, in LDA."], "caution": "Some of these results are doubtful; see the notes after them.", "structure": {"cell": {"a": 7.282, "c": 11.936}, "sites": [["Cs", "2b", "1/3", "2/3", 0], ["Cs", "2b", "1/3", "2/3", 0.3588], ["W", "6c", 0.1497, 0.3377, 0.6609], ["Te", "2a", 0, 0, 0.4152], ["O", "6c", 0.091, 0.5492, 0.6245], ["O", "6c", 0.1215, 0.2478, 0.1715], ["O", "6c", 0.1249, 0.8638, 0.4941], ["O", "6c", 0.1946, 0.3823, 0.8054]], "relaxed_in": "LDA", "starting_structure": "a measured one from the Crystallography Open Database"}, "values": {"bulk_modulus_in_GPa": 69, "shear_modulus_in_GPa": 34, "Young's_modulus_in_GPa": 88}, "notes_on_the_results": {"notes": ["Elastic constants in GPa (atoms relaxed under strains of about 1%, x along a and y in the plane of a and b): C₁₁ = 183, C₁₂ = 68.1, C₁₃ = 37.4, C₃₃ = 64.6, C₄₄ = 20.4.", "A polycrystal, by Hill's mean: bulk modulus 68.9 GPa, shear modulus 34.3 GPa, Young's modulus 88.2 GPa, Poisson's ratio 0.29. The crystal is so anisotropic that the mean is only a rough guide, since Reuss's and Voigt's bounds put the bulk modulus between 58.2 and 79.6 GPa."]}, "run_times": {"this_calculation": ["Our DFT code, LDA relaxation in a fixed cell for the elastic constants, 5 runs (36 atoms, 48 k-points): from 9 s (1 step) to 2.1 min (8 steps) on 16 vCPUs, summing to 5.1 min."]}}